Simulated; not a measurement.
{"title": "A matched pair for the selective deposition of HfO₂: HfCl₄, with PhSH as the inhibitor, on Cu(111) and on HfO₂", "precursor": "HfCl₄ [hafnium tetrachloride]", "inhibitor": "PhSH [benzenethiol]", "co-reactant": "H₂O [water]", "series": ["Selective deposition: HfCl₄ [hafnium tetrachloride], after each inhibitor, on two surfaces. The first is bare Cu(111), and the second is amorphous HfO₂ with 6.7 OH per nm²"], "method": "Plane-wave PAW DFT, on periodic slabs. Learned potentials quenched any glass and proposed the poses and paths, and r²SCAN+rVV10 refined the lowest, so it gives the structures, bond lengths and charges. The other functionals' energies are single points on those structures, with hybrids only where the slab has a gap. A lower pose or path may exist, and only a few sorts of first reaction were searched. On a layer those were up to three sorts at what is left of the surface, and one attack on the inhibitor.", "known_errors": "Such calculations failed our test of whether they predict a measured selectivity. A kinetic rule, which we fixed beforehand, turned their energies into a call of growth on one surface, on the other, or with no selectivity. It was right for 22 of 50 published cases (44%), where always saying “no selectivity” is right for 25. Of the 25 selective cases it got 6 and had 3 backwards, and it called 9 of the other 25 selective. Where all the functionals agreed it was right for 19 of 38. On 24 further cases it got 11, as does that same guess. This tests the slabs, the energies and that rule together, and says nothing of any one energy's accuracy. The simpler comparisons of rates that are given here weren't tested themselves, and neither they nor the methods' agreement should be read as a forecast of whether or where a film grows. Each surface is one small, ideal patch, which is taken to stay as it is. A rate is that of the most reactive site that was found, however scarce, so a face with few such sites can seem as reactive as one with many. Steps, grain boundaries, dirt, later reactions, the precursor's decomposition in the gas and the growth of nuclei are left out, so a ratio of first steps' rates isn't a film's selectivity. This method's transition states missed our check against measurements: r²SCAN+rVV10 put 18 of 19, mostly of small molecules on silicon and metals, lower against the gas than experiments do, and was off by 0.38 eV on average (76% of their mean size, or 3.7 decades in a rate at 250 °C), and rev-vdW-DF2 by 0.30 eV (59%). A second check judged r²SCAN+rVV10's mean errors by pass marks that we fixed beforehand. Its measurements are mostly of small molecules, and its desorptions mostly of weakly bound ones, near 200 K. The 55 free-energy barriers to desorption from metals were 22% off, mostly too high, which passes, but is no better than guessing one value for all (rev-vdW-DF2 was 30% off, mostly too low, and misses). Without Au and Ag r²SCAN+rVV10's error is 32%, which would miss. The 31 on bare oxides and graphite were 18% off, which passes (rev-vdW-DF2 was 29% off, and misses). The 20 prefactors of desorption were 1.5 decades off, mostly too high, which only just passes, but is no better than guessing one value for all. The 16 free-energy barriers to a first reaction on metals were 26% off, mostly too low, which misses (rev-vdW-DF2 was 26% off, mostly too low, and misses). The 14 free-energy barriers to a layer's decomposition on metals were 51% off, mostly too high, which misses, and is no better than guessing one value for all (rev-vdW-DF2 was 50% off, and misses). The worst was four times too high, in a perfect layer that left its fragments no free site, and 3 more layers gave no value. The 10 chances that a precursor reacts at a collision were 4.2 decades off, too high in 8, which misses, and is no better than guessing one value for all (rev-vdW-DF2 was 4.0 decades off, too high in 8, and misses). About half of those references are our estimates from the dose that saturates a face, whereas the calculation is for its best site. The 12 chances that H₂ or CH₄ reacts at a collision with a metal were 1.6 decades off, too high in 12, which passes (rev-vdW-DF2 was 1.0 decades off, too high in 10, and passes). The 43 full layers' densities were 27% off, which misses. On metals the outcome was right for 42 of 43 molecules that react on heating, and 18 of 27 that leave whole, which misses. Another 5 of its slowest cases hadn't ended. No rate was checked for a precursor of Mo, Ru or Hf, on a native oxide, or for any precursor on a layer.", "definitions": "Energies are electronic ones, in eV, with no zero-point term. A binding energy, a top and a reaction energy count from the surface and the molecule apart, and are negative where they lie lower. A reaction's top is its highest saddle, or what stands in for one, and its products may lie higher still. Its barrier is that top above the whole molecule's bound state, as it's given. No barrier was searched between that state and the gas or a path's start, so the desorption barrier is taken as the binding's size. A reaction's values are those of the site where its path was followed, and its product may lie lower at another. A table of the fastest reaction's rates takes each method's own fastest at each temperature. But on a layer each reaction's way in from the gas was followed too, and gives the top where it's the harder step. A layer's loss counts from the intact layer, with any co-reactant apart. It's that of one of the better-held molecules, so a weaker one may go sooner, and the last ones later. A method that has no value for it is given r²SCAN+rVV10's in the fates. Those and the uptakes are a freshly dosed layer's, before any co-reactant. A star marks what is bound to the surface, and ·H a molecule or ligand that has taken up a hydrogen.", "rates": {"about": "Rates are by transition-state theory, from each named method's energies on r²SCAN+rVV10's structures, with a value for each temperature. The spread is the range of the methods' logarithms. rev-vdW-DF2 and optB88-vdW are close kin, so their agreement shows little. Gases are ideal, with their translation, rigid rotation, symmetry number and spin. Calculated vibrations are r²SCAN+rVV10's harmonic ones, of the whole molecule and of the surface's light atoms that it engages. A small imaginary one counts as real, and any under 50 cm⁻¹ is raised to that. Vibrations from the clean face are r²SCAN+rVV10's harmonic ones for the same sort of state without the inhibitor, so they leave out any entropy that crowding takes. Estimated vibrations come from a rule of ours, which turns a gas's rigid motions into soft vibrations and is fitted to calculated ones, so their prefactors are only typical ones. On 919 calculated states, most of them outside that fit, it misses the free energy's thermal part by 12% on average (about 13-fold in a rate at 280 °C), and by far more with bulky ligands, so it's shifted to match a like calculated state where there is one. Every site is taken to cover 0.2 nm², to match the calculated one, to ignore its neighbours and to trap each molecule that strikes it while it's empty. Desorption follows from that by detailed balance. “At once” marks a constant over kT/h, about 10¹³ s⁻¹, where this theory fails and no spread is given. A reaction's rate is how fast an unreacted site is converted for good, if that were its only reaction. A product can fall back until its by-product leaves, or until a further step uses it up, which is assumed to take a second. Only the time that a site spends unreacted is counted, so a rate can exceed that step's. A layer's group that leaves as a molecule counts as lost only once it's in the gas. An H atom that splits off an arriving molecule on a metal is assumed not to return. The rate includes the wait for a molecule, so it can't exceed the collisions, and methods that all reach that limit may still differ on the barrier. Tunnelling, other conformers and a weakly bound molecule's free gliding are left out, so the spread isn't the whole error. These are single steps on an ideal face, and not rates of growth.", "celsius": [150, 250, 350], "pressures_Pa": {"precursor": 10, "inhibitor": 100, "co-reactant": 100}}, "surfaces": {"Cu(111)": {"is": "bare Cu(111)", "work_function_eV": {"r²SCAN+rVV10": 4.93}}, "HfO₂": {"is": "amorphous HfO₂ with 6.7 OH per nm²", "note": "This is one patch of 1.2 nm² of one glass, whose sites differ from each other and from other patches'.", "slab's_band_edges_from_the_vacuum_eV": {"r²SCAN+rVV10": {"highest_filled": -5.69, "lowest_empty": -1.4}, "HSE06-D3(BJ)": {"highest_filled": -6.39, "lowest_empty": -1.07}}}}, "precursor_on_the_clean_surfaces": {"Cu(111)": {"cell": "0.88 nm², 64 atoms before the gas, 4×4 k-points and 510 eV", "whole_molecule": {"held_by": "4 bonds between its Hf and the face's Cu and 3 bonds between its Cl and the face's Cu", "shortest_distances_Å": {"its Hf to the face's Cu": 2.51, "its Cl to the face's Cu": 2.43}, "its_most_stretched_bond": "Hf–Cl, by 8%", "bader_charge_of_the_bound_molecule_e": -0.3, "binding_energy_eV": {"r²SCAN+rVV10": -1.24, "rev-vdW-DF2": -0.72, "optB88-vdW": -0.78, "spread": "0.52 eV (42%)"}, "vibrations": "calculated", "desorption": {"log10_prefactor_per_second_at_250_C": 16.5, "log10_rate_constant_per_second": {"r²SCAN+rVV10": [3.0, 5.6, 7.4], "rev-vdW-DF2": [9.2, 10.6, 11.6], "optB88-vdW": [8.5, 10.1, 11.1], "spread": [6.2, 5.0]}}}, "fastest_reaction_by_r²SCAN+rVV10_at_250_C": {"equation": "HfCl₄ → HfCl₃* + Cl*", "doubts": ["Some of these results are doubtful; see the notes after them."], "sort": "scission of its Hf–Cl bond", "lengths_at_its_top_Å": {"Hf–Cl, parting": 2.95}, "bader_charge_of_the_gas's_atoms_at_its_end_e": -0.21, "reaction_energy_eV": {"r²SCAN+rVV10": -1.19, "rev-vdW-DF2": -0.71, "optB88-vdW": -0.77, "spread": "0.48 eV (40%)"}, "vibrations": "calculated", "log10_prefactor_per_second_at_250_C": 12.8, "notes_on_the_results": {"doubts": ["By r²SCAN+rVV10 at 250 °C its product mostly falls back, so its rate rests on the assumed further step, and would be higher if that is quicker, as when its parts move apart on the metal or one of them desorbs."]}}}, "HfO₂": {"cell": "1.19 nm², 105 atoms before the gas, 1×1 k-points and 540 eV", "whole_molecule": {"held_by": "2 bonds between its Hf and the face's O, 1 bond between its Cl and the face's Hf and 2 hydrogen bonds between its Cl and the face's H", "shortest_distances_Å": {"its Hf to the face's O": 2.13, "its Cl to the face's Hf": 2.75, "its Cl to the face's H": 2.24}, "its_most_stretched_bond": "Hf–Cl, by 9%", "bader_charge_of_the_bound_molecule_e": -0.12, "binding_energy_eV": {"r²SCAN+rVV10": -2.85, "rev-vdW-DF2": -2.36, "optB88-vdW": -2.59, "HSE06-D3(BJ)": -3.03, "ωB97M-V": -3.01, "spread": "0.67 eV (24%)"}, "vibrations": "calculated", "desorption": {"log10_prefactor_per_second_at_250_C": 17.6, "log10_rate_constant_per_second": {"r²SCAN+rVV10": [-15.0, -8.7], "rev-vdW-DF2": [-9.2, -4.1, -0.6], "optB88-vdW": [-11.9, -6.3, -2.5], "HSE06-D3(BJ)": [-17.2, -10.5, -6.0], "ωB97M-V": [-16.9, -10.3, -5.9]}}}, "fastest_reaction_by_r²SCAN+rVV10_at_250_C": {"equation": "O–H* + HfCl₄ → O–HfCl₃* + HCl", "sort": "exchange of its Cl with the face's O–H", "lengths_at_its_top_Å": {"O–H, parting": 1.39, "H–Cl, forming": 1.43, "Hf–O, forming": 1.88}, "reaction_energy_with_the_by_product_in_the_gas_eV": {"r²SCAN+rVV10": -1.53, "rev-vdW-DF2": -1.23, "optB88-vdW": -1.38, "HSE06-D3(BJ)": -1.68, "ωB97M-V": -1.65, "spread": "0.45 eV (29%)"}, "desorption_barrier_of_the_by_product_eV": {"r²SCAN+rVV10": 0.39, "rev-vdW-DF2": 0.37, "optB88-vdW": 0.41, "HSE06-D3(BJ)": 0.42, "ωB97M-V": 0.34, "spread": "0.08 eV (21%)"}, "vibrations": "calculated", "log10_prefactor_per_second_at_250_C": 12.5}, "other_reactions": [{"equation": "HfCl₄ → HfCl₃* + Cl*", "r²SCAN+rVV10": {"reaction_energy_eV": -2.65}, "notes_on_the_results": {"doubts": ["At 250 °C its product mostly falls back."]}}]}}, "inhibitor_on_the_clean_surfaces": {"Cu(111)": {"cell": "0.88 nm², 64 atoms before the gas, 4×4 k-points and 510 eV", "whole_molecule": {"held_by": "1 bond between its S and the face's Cu", "shortest_distances_Å": {"its S to the face's Cu": 2.39}, "bader_charge_of_the_bound_molecule_e": 0.06, "binding_energy_eV": {"r²SCAN+rVV10": -1.17, "rev-vdW-DF2": -0.87, "optB88-vdW": -0.97, "spread": "0.30 eV (26%)"}, "vibrations": "calculated", "desorption": {"log10_prefactor_per_second_at_250_C": 17.1, "log10_rate_constant_per_second": {"r²SCAN+rVV10": [6.8, 8.5], "rev-vdW-DF2": [7.9, 9.7, 10.9], "optB88-vdW": [6.7, 8.7, 10.1]}}}, "fastest_reaction_by_r²SCAN+rVV10_at_250_C": {"equation": "PhSH → SPh* + H*, by S–H scission", "sort": "scission of its S–H bond", "lengths_at_its_top_Å": {"S–H, parting": 1.7}, "bader_charge_of_the_gas's_atoms_at_its_end_e": -0.71, "reaction_energy_eV": {"r²SCAN+rVV10": -2.11, "rev-vdW-DF2": -1.5, "optB88-vdW": -1.49, "spread": "0.62 eV (29%)"}, "vibrations": "calculated", "log10_prefactor_per_second_at_250_C": 12.9}, "other_reactions": [{"equation": "PhSH → SH* + C₆H₅*", "r²SCAN+rVV10": {"reaction_energy_eV": -1.44}, "notes_on_the_results": {"doubts": ["At 250 °C its product mostly falls back."]}}]}, "HfO₂": {"cell": "1.19 nm², 105 atoms before the gas, 1×1 k-points and 540 eV", "whole_molecule": {"held_by": "1 bond between its S and the face's Hf", "shortest_distances_Å": {"its S to the face's Hf": 3.02}, "bader_charge_of_the_bound_molecule_e": 0.05, "binding_energy_eV": {"r²SCAN+rVV10": -1.06, "rev-vdW-DF2": -0.89, "optB88-vdW": -1.11, "HSE06-D3(BJ)": -1.26, "ωB97M-V": -1.1, "spread": "0.37 eV (35%)"}, "vibrations": "calculated", "desorption": {"log10_prefactor_per_second_at_250_C": 17.6, "log10_rate_constant_per_second": {"r²SCAN+rVV10": [6.3, 8.5, 9.9], "rev-vdW-DF2": [8.3, 10.1, 11.3], "optB88-vdW": [5.6, 7.9, 9.5], "HSE06-D3(BJ)": [3.9, 6.5, 8.3], "ωB97M-V": [5.9, 8.1]}}}, "fastest_reaction_by_r²SCAN+rVV10_at_250_C": {"equation": "OH* + PhSH → SPh* + H₂O (one of its paths)", "sort": "condensation of its S–H with the face's O–H group", "lengths_at_its_top_Å": {"S–H, parting": 1.6, "H–O, forming": 1.29, "Hf–S, forming": 3.4}, "desorption_barrier_of_the_by_product_eV": {"r²SCAN+rVV10": 0.72, "rev-vdW-DF2": 0.61, "optB88-vdW": 0.64, "HSE06-D3(BJ)": 0.61, "ωB97M-V": 0.58, "spread": "0.14 eV (19%)"}, "vibrations": "calculated", "log10_prefactor_per_second_at_250_C": 12.6}, "other_reactions": [{"equation": "PhSH → SPh* + H*, by S–H scission", "r²SCAN+rVV10": {"reaction_energy_eV": -1.02}, "notes_on_the_results": {"doubts": ["At 250 °C its product mostly falls back."]}}, {"equation": "OH* + PhSH → SPh* + H₂O (one of its paths)", "doubts": ["Its top is the highest structure on the lowest way through all that DFT's search calculated, and may be no true saddle.", "Some of these results are doubtful; see the notes after them."], "notes_on_the_results": {"doubts": ["At 250 °C its product mostly falls back.", "Its rate has the by-product leave before the product takes its settled form. If the two go together, the reaction may last more readily than its rate says, by up to 2.2 decades in r²SCAN+rVV10 at 250 °C."]}}]}}, "inhibitor_layers": {"Cu(111)": {"form": "a layer of C₆H₅S from PhSH, held by S–Cu bonds (PhSH → C₆H₅S* + ½ H₂)", "molecules_in_the_cell": 8, "molecules_per_nm2": 5.4, "height_Å": 6.9, "bonds_to_the_face": {"S–Cu": {"for_each_molecule": 3.0, "mean_Å": 2.31}}, "share_of_the_face_hidden_from_above": 1.0, "widest_opening_from_above_Å": 0.1, "widest_opening_with_one_missing_Å": 1.7, "energy_of_adding_the_first_eV": {"r²SCAN+rVV10": -1.88, "rev-vdW-DF2": -1.42, "optB88-vdW": -1.44, "spread": "0.46 eV (24%)"}, "loss_by_heat": {"equation": "2 C₆H₅S* → (C₆H₅S)₂", "doubts": ["Some of these results are doubtful; see the notes after them."], "reaction_energy_with_the_by_product_in_the_gas_eV": {"r²SCAN+rVV10": 2.64, "rev-vdW-DF2": 1.85, "optB88-vdW": 2.14, "spread": "0.79 eV (30%)"}, "vibrations": "calculated and estimated", "log10_rate_per_molecule_per_second": {"r²SCAN+rVV10": [-10.6, -6.0, -2.8], "rev-vdW-DF2": [-6.1, -2.4, 0.2], "optB88-vdW": [-5.7, -2.0, 0.5], "spread": [4.9, 4.0]}, "notes_on_the_results": {"doubts": ["A constrained structure stands in for its transition state, so its rate is rough.", "The layer is crowded, in that its weakest molecule gains 0.5 eV less than a lone one in r²SCAN+rVV10. Any one molecule's loss can relieve that, so a fast loss may only thin the layer."]}}, "loss_by_H₂O": {"equation": "C₆H₅S* + H₂O → PhSH + OH*", "doubts": ["Some of these results are doubtful; see the notes after them."], "reaction_energy_with_the_by_product_in_the_gas_eV": {"r²SCAN+rVV10": 0.98, "rev-vdW-DF2": 0.82, "optB88-vdW": 0.92, "spread": "0.16 eV (16%)"}, "vibrations": "calculated", "log10_rate_per_molecule_per_second": {"r²SCAN+rVV10": [-4.8, -3.4, -2.5], "rev-vdW-DF2": [-5.8, -3.1], "optB88-vdW": [-4.9, -3.5, -2.5]}, "notes_on_the_results": {"doubts": ["This is of H₂O's binding. The face has rearranged under the bound molecule, in that 3 of its Cu–S bonds parted. The binding includes that, and no barrier to it was searched for.", "The layer is crowded, in that its weakest molecule gains 0.5 eV less than a lone one in r²SCAN+rVV10. Any one molecule's loss can relieve that, so a fast loss may only thin the layer."]}}}, "HfO₂": {"form": "a layer of C₆H₅S from PhSH, held by S–Hf bonds, in place of some of the face's OH (PhSH + OH* → C₆H₅S* + H₂O)", "height_Å": 4.6, "bonds_to_the_face": {"S–Hf": {"for_each_molecule": 1.8, "mean_Å": 2.68}}, "share_of_the_face_hidden_from_above": 0.97, "widest_opening_from_above_Å": 0.9, "widest_opening_with_one_missing_Å": 0.9, "face's_protons_left_in_the_cell": {"O–H": 3}, "energy_of_adding_the_first_eV": {"r²SCAN+rVV10": -0.27, "rev-vdW-DF2": -0.2, "optB88-vdW": -0.3, "HSE06-D3(BJ)": -0.56, "ωB97M-V": -0.3, "spread": "0.36 eV (133%)"}, "loss_by_heat": {"equation": "C₆H₅S* + H* → PhSH", "doubts": ["Some of these results are doubtful; see the notes after them."], "note": "In r²SCAN+rVV10 its top is crossed far faster than this, and the rate is set by the escape of what leaves.", "reaction_energy_with_the_by_product_adsorbed_eV": {"r²SCAN+rVV10": 0.23, "rev-vdW-DF2": 0.14, "optB88-vdW": 0.13, "HSE06-D3(BJ)": 0.32, "ωB97M-V": 0.29, "spread": "0.19 eV (83%)"}, "reaction_energy_with_the_by_product_in_the_gas_eV": {"rev-vdW-DF2": 1.24, "optB88-vdW": 1.48, "HSE06-D3(BJ)": 1.68, "ωB97M-V": 1.69}, "vibrations": "calculated", "log10_rate_per_molecule_per_second": {"r²SCAN+rVV10": [2.9, 5.8, 7.8], "rev-vdW-DF2": [5.5, 7.9, 9.4], "optB88-vdW": [2.6, 5.5, 7.5], "HSE06-D3(BJ)": [0.2, 3.7, 6.0], "ωB97M-V": [0.1, 3.6, 6.0], "spread": [5.4, 4.3, 3.4]}, "notes_on_the_results": {"doubts": ["The layer is crowded, in that its weakest molecule gains 0.7 eV less than a lone one in r²SCAN+rVV10. Any one molecule's loss can relieve that, so a fast loss may only thin the layer."]}}, "loss_by_H₂O": {"equation": "C₆H₅S* + H₂O → PhSH + OH*", "doubts": ["Where a top has no imaginary vibration, its softest one is taken as the reaction's.", "Some of these results are doubtful; see the notes after them."], "reaction_energy_with_the_by_product_in_the_gas_eV": {"r²SCAN+rVV10": 0.03, "rev-vdW-DF2": 0.0, "optB88-vdW": 0.16, "HSE06-D3(BJ)": 0.42, "ωB97M-V": 0.14, "spread": "0.42 eV"}, "vibrations": "calculated", "log10_rate_per_molecule_per_second": {"r²SCAN+rVV10": [-2.7, -0.9, -0.5], "rev-vdW-DF2": [-2.9, -2.0, -1.5], "optB88-vdW": [-3.0, -1.7, -1.2], "HSE06-D3(BJ)": [-2.3, -1.7], "ωB97M-V": [-4.0, -1.8, -1.3]}, "notes_on_the_results": {"doubts": ["A stretch of its way has no located saddle, and a higher one may lie there.", "Its top has no imaginary vibration among the atoms that were moved, so it's very flat, or needs more of the face to move.", "The layer is crowded, in that its weakest molecule gains 0.7 eV less than a lone one in r²SCAN+rVV10. Any one molecule's loss can relieve that, so a fast loss may only thin the layer."]}}, "notes_on_the_results": {"doubts": ["At 200 °C, with the inhibitor at 100 Pa and what it gives off at 0.1 Pa, this layer's free energy is about 0.4 eV a cell above that of a layer of 3 molecules, by r²SCAN+rVV10 and a lone molecule's thermal terms. So it would fill only with more of the inhibitor, or less of that gas."]}}}, "precursor_on_a_full_layer": {"Cu(111)": {"cell": "1.48 nm², with 204 atoms in the slab and its layer, 2×2 k-points and a cutoff of 510 eV", "not_searched": ["The products of scission of its Hf–Cl bond didn't keep their bonds as DFT relaxed them."], "whole_molecule": {"held_by": "no bond or hydrogen bond, going by distances", "shortest_distances_Å": {"its Hf to an inhibitor's H": 3.36}, "height_of_its_Hf_above_the_undisturbed_layer's_highest_heavy_atom_Å": 3.6, "bader_charge_of_the_bound_molecule_e": 0.0, "binding_energy_eV": {"r²SCAN+rVV10": -0.34, "rev-vdW-DF2": -0.33, "optB88-vdW": -0.49, "spread": "0.16 eV (47%)"}, "vibrations": "estimated", "desorption": {"log10_rate_constant_per_second": {"r²SCAN+rVV10": ["at once", "at once", "at once"], "rev-vdW-DF2": ["at once", "at once", "at once"], "optB88-vdW": [12.0, 12.9, "at once"]}}}}, "HfO₂": {"note": "These take the layer as given, though r²SCAN+rVV10 doesn't show it to stay at 150 or 250 or 350 °C.", "cell": "1.19 nm², with 155 atoms in the slab and its layer, 1×1 k-points and a cutoff of 540 eV", "doubts": ["Some of these results are doubtful; see the notes after them."], "whole_molecule": {"held_by": "bonding of its Hf to an inhibitor's S and hydrogen bonding of its Cl to the face's H", "shortest_distances_Å": {"its Cl to the face's H": 2.53, "its Hf to an inhibitor's S": 2.59}, "height_of_its_Hf_above_the_undisturbed_layer's_highest_heavy_atom_Å": -0.7, "bader_charge_of_the_bound_molecule_e": -0.17, "binding_energy_eV": {"r²SCAN+rVV10": -0.58, "rev-vdW-DF2": -0.3, "optB88-vdW": -0.55, "HSE06-D3(BJ)": -0.76, "ωB97M-V": -0.82, "spread": "0.52 eV (90%)"}, "vibrations": "estimated", "desorption": {"log10_rate_constant_per_second": {"r²SCAN+rVV10": [12.3, "at once", "at once"], "rev-vdW-DF2": ["at once", "at once", "at once"], "optB88-vdW": [12.7, "at once", "at once"], "HSE06-D3(BJ)": [10.1, 11.7, 12.7], "ωB97M-V": [9.4, 11.1, 12.3]}}}, "fastest_reaction_by_r²SCAN+rVV10_at_250_C": {"equation": "[C₆H₅S]* + HfCl₄ → Cl* + [C₆H₅S]HfCl₃, where the inhibitor's group is in square brackets", "doubts": ["Some of these results are doubtful; see the notes after them."], "sort": "an attack at the S that anchors the inhibitor, with a ligand going to the face's Hf", "lengths_at_its_top_Å": {"Hf–Cl, parting": 2.57, "Hf–S, forming": 2.48, "Cl–Hf, forming": 2.75}, "reaction_energy_with_the_by_product_in_the_gas_eV": {"r²SCAN+rVV10": 0.17, "rev-vdW-DF2": 0.16, "optB88-vdW": 0.31, "HSE06-D3(BJ)": 0.28, "ωB97M-V": 0.25, "spread": "0.15 eV (88%)"}, "desorption_barrier_of_the_by_product_eV": {"r²SCAN+rVV10": 0.88, "rev-vdW-DF2": 0.71, "optB88-vdW": 1.08, "HSE06-D3(BJ)": 1.1, "ωB97M-V": 1.03, "spread": "0.39 eV (44%)"}, "vibrations": "calculated and estimated", "log10_prefactor_per_second_at_250_C": 13.1, "notes_on_the_results": {"doubts": ["Other bonds changed too, or an inhibitor was pushed up, and the energies include that."]}}, "other_reactions": [{"equation": "HfCl₄ → HfCl₃* + Cl*", "doubts": ["Some of these results are doubtful; see the notes after them."], "notes_on_the_results": {"doubts": ["At 250 °C its product mostly falls back.", "Other bonds changed too, or an inhibitor was pushed up, and the energies include that."]}}], "notes_on_the_results": {"doubts": ["Other bonds changed too, or an inhibitor was pushed up, and the energies include that."]}}}, "precursor_on_a_layer_with_one_molecule_missing": {"Cu(111)": {"cell": "1.48 nm², with 192 atoms in the slab and its layer, 2×2 k-points and a cutoff of 510 eV", "not_searched": ["The products of scission of its Hf–Cl bond didn't keep their bonds as DFT relaxed them."], "whole_molecule": {"held_by": "no bond or hydrogen bond, going by distances", "shortest_distances_Å": {"its Hf to an inhibitor's H": 3.01}, "height_of_its_Hf_above_the_undisturbed_layer's_highest_heavy_atom_Å": 3.4, "bader_charge_of_the_bound_molecule_e": -0.01, "binding_energy_eV": {"r²SCAN+rVV10": -0.34, "rev-vdW-DF2": -0.29, "optB88-vdW": -0.45, "spread": "0.16 eV (47%)"}, "vibrations": "estimated", "desorption": {"log10_rate_constant_per_second": {"r²SCAN+rVV10": ["at once", "at once", "at once"], "rev-vdW-DF2": ["at once", "at once", "at once"], "optB88-vdW": [12.4, "at once", "at once"]}}}}, "HfO₂": {"note": "These take the layer as given, though r²SCAN+rVV10 doesn't show it to stay at 150 or 250 or 350 °C.", "cell": "1.19 nm², with 145 atoms in the slab and its layer, 1×1 k-points and a cutoff of 540 eV", "whole_molecule": {"held_by": "bonding of its Hf to the face's O, bonding of its Hf to an inhibitor's S, bonding of its Cl to the face's Hf and hydrogen bonding of its Cl to the face's H", "shortest_distances_Å": {"its Cl to the face's Hf": 2.83, "its Hf to an inhibitor's S": 2.78, "its Hf to the face's O": 2.17}, "height_of_its_Hf_above_the_undisturbed_layer's_highest_heavy_atom_Å": -3.5, "bader_charge_of_the_bound_molecule_e": -0.16, "binding_energy_eV": {"r²SCAN+rVV10": -1.34, "rev-vdW-DF2": -0.99, "optB88-vdW": -1.27, "HSE06-D3(BJ)": -1.59, "ωB97M-V": -1.61, "spread": "0.62 eV (46%)"}, "vibrations": "estimated", "desorption": {"log10_prefactor_per_second_at_250_C": 18.6, "log10_rate_constant_per_second": {"r²SCAN+rVV10": [3.9, 6.7, 8.6], "rev-vdW-DF2": [8.1, 10.1], "optB88-vdW": [4.8, 7.4, 9.2], "HSE06-D3(BJ)": [0.9, 4.3, 6.6], "ωB97M-V": [0.6, 4.1, 6.4]}}}, "other_reactions": [{"equation": "O–H* + HfCl₄ → O–HfCl₃* + HCl", "doubts": ["Its way in between the inhibitors wasn't followed all the way from the gas, and may have a higher point."], "notes_on_the_results": {"doubts": ["It rises to its products, with no saddle.", "In the learned potential its products didn't keep the equation's bonds while they lay together on the surface, so only their energy apart is given."]}}, {"equation": "HfCl₄ → HfCl₃* + Cl*", "doubts": ["Some of these results are doubtful; see the notes after them."], "notes_on_the_results": {"doubts": ["At 250 °C its product mostly falls back.", "Its other top is the higher in free energy by ωB97M-V, whose rate counts from that one.", "Other bonds changed too, or an inhibitor was pushed up, and the energies include that."]}}]}}, "comparison": {"about": "These are calculated steps on ideal slabs, and no forecast of whether or where a film grows, even where the methods agree. A rule that we built on such steps called 22 of 50 published cases of selective deposition rightly (44%), where always saying “no selectivity” gets 25. What follows comes from the same states as the rates above. The precursor's uptake is how often an empty site gains it for at least a second. Where the bound molecule stays that long, every collision is assumed to count, less any that a calculated saddle before that state turns back. Otherwise it's the collisions times the chance of its likeliest reaction that leaves its central atom there. It has a range where a product can fall back or carry that atom off, or where the whole molecule, if it ignored its neighbours, would fill most sites but leaves within a second, as the further step that uses that state up takes a second or no time. Where r²SCAN+rVV10 has a by-product leave within that second, its calculated exit is the further step, and gives no range. By our own criterion the inhibitor stays where a lone molecule takes the layer's form within 100 s at 100 Pa, and then can't return to the gas within a second. A form that loses an H to a metal, or an acidic one to a bare metallic nitride's N or a metal's adsorbed O (whose hop to the metal is assumed), stays instead unless it's over 0.2 eV uphill in free energy, with that H adsorbed or gone as H₂ at 0.1 Pa, and always where we lack the H's energy. The layer is then taken to be complete, unless heat removes one of its molecules, or takes one over the top of a scission on a metal (other than a β hydrogen's), within a second, which may only thin it, and the precursor then has no rate. Nor has it where a form that wouldn't last crosses such a top, or loses one of two fragments other than H, sooner than it returns to the gas. Otherwise, where no form stays the surface is taken to be clean, though a few molecules may still break there, and where only another form does, whose layer wasn't calculated, the precursor has no rate. A layer is full by our own cut-off on what a further molecule gains, and a missing molecule's site is as it was before the inhibitor came. Further bonds, cross-links and reactions of a molecule's leftover ligands are left out, and only a few sorts of loss were searched. A form that has given off a by-product is assumed not to return, though on a hydroxylated oxide it might, by taking a neighbouring OH's proton.", "the_inhibitor's_fate": {"Cu(111)": {"r²SCAN+rVV10": ["stays", "stays", "stays"], "rev-vdW-DF2": ["stays", "stays", "thins or decomposes"], "optB88-vdW": ["stays", "stays", "thins or decomposes"]}, "HfO₂": {"r²SCAN+rVV10": ["thins or decomposes", "thins or decomposes", "thins or decomposes"], "rev-vdW-DF2": ["thins or decomposes", "thins or decomposes", "thins or decomposes"], "optB88-vdW": ["thins or decomposes", "thins or decomposes", "thins or decomposes"], "HSE06-D3(BJ)": ["thins or decomposes", "thins or decomposes", "thins or decomposes"], "ωB97M-V": ["thins or decomposes", "thins or decomposes", "thins or decomposes"]}}, "log10_of_the_precursor's_uptake_on_Cu(111)_over_that_on_HfO₂": {"without the inhibitor": {"r²SCAN+rVV10": ["-3.0 to 0.0", "-5.5 to 0.0", "-7.2 to 0.0"], "rev-vdW-DF2": ["-8.8 to 0.0", "-10.2 to 0.0", "-11.1 to -0.1"], "optB88-vdW": ["-8.1 to 0.0", "-9.6 to 0.0", "-10.6 to 0.0"], "spread": [5.8, 4.7, 3.9]}}, "at_250_C": {"the inhibitor": "By r²SCAN+rVV10, on Cu(111) the inhibitor stays, and on HfO₂ it thins or decomposes. On HfO₂ heat removes a better-held molecule of the layer in about 10^-6 s (C₆H₅S* + H* → PhSH, +1.5 eV), which may only thin it, as it's crowded. What that leaves can differ from the calculated gap. On HfO₂ H₂O removes a better-held molecule of the layer in very roughly 10^1 s (C₆H₅S* + H₂O → PhSH + OH*, +0.0 eV), which may only thin it, as it's crowded. What that leaves can differ from the calculated gap.", "without the inhibitor": "By r²SCAN+rVV10, on Cu(111) the precursor is taken up by reacting (HfCl₄ → HfCl₃* + Cl*), at about 10^-1 s⁻¹, or at about 10^4 s⁻¹ if that product, which can fall back, is used up at once. On HfO₂ the precursor binds by 2.8 eV and stays, and is assumed to be taken up at every collision, which is an upper limit, as any barrier on its way in is left out. Its calculated uptake is left undecided between the two by all 3 methods."}}, "run_times": {"about": "Measured hours of all the calculations that this pair draws on, most of which other records share. A card is a GPU.", "programs": ["dft", "dft", "PET-MAD-S 1.6.0", "dft-python", "simple-dftd3 1.7"], "r²SCAN+rVV10": {"core_hours": 1733.3}, "rev-vdW-DF2": {"core_hours": 239.77}, "optB88-vdW": {"core_hours": 245.32}, "HSE06-D3(BJ)": {"core_hours": 104.12, "card_hours": 0.23}, "ωB97M-V": {"core_hours": 390.47, "card_hours": 0.49}, "searches, and other runs": {"core_hours": 800.71, "card_hours": 0.35}}}